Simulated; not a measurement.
{"formula": "Nb3CrMn2", "space_group": "P4/mmm", "property": "Bader charges", "method": {"name": "r²SCAN, with Bader's analysis of the density", "program": "our DFT code", "known_error": "In our tests on over 100 crystals, our DFT code's and VASP's mean charges of an element differed by 0.01 e in the median, and by about 0.3 e at most, in perchlorates, where our DFT code's match a calculation with all the electrons."}, "notes": ["Sites are numbered by element in the order of the structure's list, and are given only where an element's atoms differ by 0.05 e or more.", "A Bader charge is not an oxidation state: in a salt it's usually smaller, and in an alloy it also counts how the atoms share the space.", "Our own script averages the atoms' charges, and gives any maximum of the density on a bond between two like atoms of a non-metal or metalloid to those atoms.", "Electrons between the atoms, as in an electride, count as an atom's unless the density has a maximum there.", "The remaining notes are on the crystal's structure and ground state.", "r²SCAN puts the magnetic metals Cr, Fe and Co too low in energy beside many of their compounds, so one that has been made can seem unstable, most of all where that element is among its competing phases.", "r²SCAN can give a metal moments that are too large, or that the real one lacks, and can choose the wrong order."], "values": {"mean_charges_e": {"Nb": 0.6, "Cr": -0.34, "Mn": -0.74}, "charges_of_unlike_sites_e": {"Nb1": 0.72, "Nb2": 0.55}, "mean_basin_volumes_Å3": {"Nb": 14.8, "Cr": 13.7, "Mn": 14.4}}, "structure": {"cell": {"a": 3.066, "c": 9.221}, "sites": [["Nb", "1a", 0, 0, 0], ["Nb", "2g", 0, 0, 0.3307], ["Cr", "1d", 0.5, 0.5, 0.5], ["Mn", "2h", 0.5, 0.5, 0.1644]], "relaxed_in": "r²SCAN", "starting_structure": "a calculated one from the Alexandria database"}, "ground_state": {"method": "r²SCAN", "program": "our DFT code", "energy_above_hull_meV_per_atom": 93, "magnetic_order": "ferromagnetic"}, "run_times": {"this_property": ["Our DFT code, r²SCAN single point with Bader charges (6 atoms, 1,024 k-points, spin-polarised): 54 s on 4 vCPUs (AMD EPYC)."]}}